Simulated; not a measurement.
{"title": "Co-reactant's ligand exchange, on α-cristobalite SiO₂(101) with 4.9 single silanols per nm²: first Sn(NMe₂)₄ binds at O–H and loses NMe₂ as HNMe₂; then H₂O replaces the grafted group's NMe₂ with OH, releasing HNMe₂; and in this step H₂O replaces the grafted group's NMe₂ with OH, releasing HNMe₂", "sort": "co-reactant's ligand exchange", "process": "Steps of this sort occur in a co-reactant's half-cycle of atomic layer deposition. These molecules and this surface are one of many combinations that were calculated for comparison, and need not be a working process.", "equation": "O–Sn(NMe₂)₂(OH)* + H₂O → O–Sn(NMe₂)(OH)₂* + HNMe₂", "notation": "A star marks what is bound to the surface. The atoms before a grafted atom count the surface's hydrogens that its ligands have taken, and it may be bonded to more. NMe₂ is dimethylamido.", "surface": "α-cristobalite SiO₂(101) with 4.9 single silanols per nm², carrying the product of O–H* + Sn(NMe₂)₄ → O–Sn(NMe₂)₃* + HNMe₂, and then of O–Sn(NMe₂)₃* + H₂O → O–Sn(NMe₂)₂(OH)* + HNMe₂. Its Sn atom is bonded to one O of the face's own", "molecules": ["Sn(NMe₂)₄, tetrakis(dimethylamido)tin (TDMASn)", "H₂O, water", "HNMe₂, dimethylamine"], "series": [{"series": "on α-cristobalite SiO₂(101) with 4.9 single silanols per nm²: first M(NMe₂)₄ binds at O–H and loses NMe₂ as HNMe₂; then H₂O replaces the grafted group's NMe₂ with OH, releasing HNMe₂; and in this step H₂O replaces the grafted group's NMe₂ with OH, releasing HNMe₂", "what_changes": "the central atom M", "here": "Sn"}, {"series": "on α-cristobalite SiO₂(101) with 4.9 single silanols per nm²: H₂O replaces one NMe₂ of grafted Sn(NMe₂)₄ after another", "what_changes": "the number of ligands already replaced", "here": 1}], "method": {"slab": "The slab was cut from the bulk crystal, with two sheets of tetrahedra. Its lowest layers are held at the bulk's places, and their cut bonds are capped with H. Its top was annealed with the learned potential PET-MAD-S 1.6, and r²SCAN+rVV10 then chose among several forms. The cell has r²SCAN+rVV10's own lattice constants. For this record DFT relaxed all but the 40 held atoms of the slab's 132 (SnSi₃₂C₄H₂₈N₂O₆₅), in a periodic cell of 12.86 by 12.86 Å at 99° (1.63 nm²) that is 25 Å high. Any DFT that went into making the slab beforehand, as for its lattice constants, was done in our DFT code, another plane-wave PAW code.", "dft": "Plane-wave PAW DFT in VASP 6.6.1, with a cutoff of 500 eV, the Γ point alone, Gaussian smearing of 0.01 eV and a dipole correction. Each gas is one molecule in a box, at the same cutoff. The PAW datasets are VASP's C_GW_new, H_GW, N_GW_new, O_GW_new, Si and Sn_d, whose projectors are applied in real space on slabs. Structures were converged on r²SCAN+rVV10's own forces, to 0.03 eV/Å unless a doubt says otherwise, by our optimiser, in which a learned potential only chooses the next point. Each energy is then a single point from a fresh start, with its total moment held at a whole number. Where a closed shell on a slab had orbitals that polarise easily, or a narrow gap, a start with opposed moments was tried too, and a triplet if that won, if the gap was narrow or, in r²SCAN+rVV10, if one atom had filled and empty levels close together. A molecule with a small gap was tried at other total moments. Other methods began from r²SCAN+rVV10's moments, and on a slab kept an open shell's total. The lowest state is given, and that search can miss a lower one. The values in HSE06-D3(BJ), rev-vdW-DF2 and RPBE are such single points on r²SCAN+rVV10's structures, and not those methods' own minima or saddles. RPBE has no dispersion term, so can put a state that dispersion binds, as it does a large adsorbed molecule, far too high. Short launches in RPBE start each run, seed its spins, and print the charges of r²SCAN+rVV10's orbitals, which they then hold still. Their energies and forces, of which VASP can warn, aren't used.", "search": "Paths were searched with the potential PET-MAD (PET-MAD-S 1.6, learned from r²SCAN without spin), with D3(BJ) added. From 6 choices of reacting atoms it relaxed 246 poses with the bonds half made, tried to climb from 34 of them to saddles, and drove the bonds from 20 other starts, and found 40 paths, repeats included. The choices were of these sorts: at the grafted Sn, with the molecule's hydrogen going straight to the NMe₂; at the grafted Sn, with the molecule's proton passed on by an OH bonded to one Si. A second learned potential made 169 further searches for saddles and relaxed 200 poses of the adsorbed gas. 8 of the lowest paths were then tried in DFT. The record gives one that runs downhill from the gas if there is one, and otherwise the lowest, preferring those without side reactions. Each saddle has a negative curvature in DFT, and was followed down on both sides. A lower path, or another reaction altogether, may exist. Any barrier between the gas and the path's start wasn't searched for in DFT.", "clusters": "A value “on a cluster” is the slab's in HSE06-D3(BJ), plus the named method's less HSE06-D3(BJ)'s on C2H16N2O4SiSn, which is cut from each structure around the reacting atoms, with H on its 6 cut bonds. A gas is its own cluster. Those runs are PySCF's, all-electron and scalar-relativistic (X2C), with density fitting and no counterpoise correction. The functionals are in x2c-TZVPPall with added diffuse functions, and the VV10 and rVV10 terms are evaluated on densities that were converged without them. CCSD(T) is on restricted Hartree–Fock orbitals in x2c-TZVPPall, with a frozen core, and without the empty natural orbitals that MP2 and HSE06 hardly fill. MP2 adds those orbitals and the step to x2c-QZVPPall with diffuse functions, without extrapolating. Whatever the cluster leaves out, such as most of a molecule's binding by dispersion, stays the hybrid's. As a test of the cut, the change from r²SCAN+rVV10 to HSE06-D3(BJ) in the barrier differs by 0.00 eV between cluster and slab, or 2% of that value. In six other cases, ωB97M-V's values on a cluster lay a mean 0.07 eV (6%) from its values on the whole slab in our DFT code, mostly binding more, and 0.19 eV (25%) for one adsorption.", "zero_point_terms": "They are harmonic, from the vibrations of 20 atoms at and around the reacting bonds, with all the others held. Each is for r²SCAN+rVV10's own states, and needn't suit a method whose value is between others. DFT's are from central differences of 0.03 Å, which soften the turning of an X–H, so that a free H₂'s or HF's reads up to about 200i cm⁻¹. "}, "known_errors": ["This sort of step missed our check against measurements. Against 4 measured apparent activation energies, of silanes with silica's OH and of water with Al–CH₃, with zero-point terms added, r²SCAN+rVV10 was off by 0.27 eV on average (31% of their mean size), and too low in 2. On the same structures the error was 0.26 eV (30%) in HSE06-D3(BJ), 0.28 eV (33%) in rev-vdW-DF2, 0.48 eV (56%) in RPBE. Of 5 differences over 0.3 eV between those cases, r²SCAN+rVV10 had the right sign in 3, and was off by 0.45 eV (55%) on average. One reference was measured in supercritical CO₂, and one is our slope through two measured rates. No barrier of a metal precursor, or on a nitride, was checked. As a rough test of energies, one molecule's ligand exchanges in r²SCAN+rVV10 released this share of a whole cycle's measured heat, which includes the film's condensation: 72% for Al₂O₃. These checks, and any counts of repeated searches, are from calculations in our DFT code, another code. On our DFT code's structures for 81 cases, VASP's barriers and energies differed from that code's by a mean 0.016 eV in r²SCAN+rVV10 (1.4% of their mean size), by 0.009 eV or less in HSE06-D3(BJ) and RPBE (under 1%), and by 0.031 eV in rev-vdW-DF2 (3%). In the 38 quickest of 64 cases that were repeated whole, r²SCAN+rVV10's values differed by a median 0.013 eV (1%). But three of those searches ended with another path or site, and had values up to fourfold, or 1.5 eV, apart.", "In 97 random steps of this kind, searched with one potential, a second search with twice the tries found a path more than 0.1 eV lower, or one with no barrier, in 16, where barriers averaged 0.9 eV. Three slower ones hadn't ended, and neither search can find a mechanism that wasn't among its routes.", "In our DFT code, a finer k-mesh moved barriers and reaction energies by under 0.01 eV on average (under 1%), and by 0.17 eV at most.", "Energies are electronic ones, extrapolated to no smearing, with no zero-point, thermal or entropy terms and no spin–orbit coupling. They hold for this slab and coverage, and the slab's size wasn't varied for this case."], "reacting_bonds": {"site_and_mechanism": "at the grafted Sn, with the molecule's proton passed on by an OH bonded to one Si", "bonds_to_form": ["Sn112–O133", "H134–O105", "H109–N123"], "bonds_to_break": ["O133–H134", "O105–H109"], "bonds_free_to_break_or_stay": ["Sn112–N123"]}, "outcome": "One saddle was found on the path. The path's largest rise is from the path's end to the products apart.", "values": [{"quantity": "barrier", "definition": "The energy of the saddle less that of the adsorbed complex. The path itself starts 0.22 eV above the latter, and no barrier between those two was calculated.", "eV": {"r²SCAN+rVV10": 0.26, "CCSD(T) on a cluster": 0.45, "HSE06-D3(BJ)": 0.44, "rev-vdW-DF2": 0.37, "RPBE": 0.65, "ωB97M-V on a cluster": 0.44}, "agreement": "The slab's 3 methods with dispersion span 0.18 eV, or 69% of r²SCAN+rVV10's value.", "zero_point_term_to_add_eV": {"r²SCAN+rVV10": -0.07}}, {"quantity": "saddle's energy from the gas", "definition": "The energy of the saddle less that of the reactants apart. It's negative where the saddle lies below the gas's level.", "eV": {"r²SCAN+rVV10": -0.56, "CCSD(T) on a cluster": -0.29, "HSE06-D3(BJ)": -0.35, "rev-vdW-DF2": -0.42, "RPBE": 0.21, "ωB97M-V on a cluster": -0.34}, "agreement": "The slab's 3 methods with dispersion agree on the sign, and span 0.21 eV, or 38% of r²SCAN+rVV10's value. RPBE, without dispersion, has the opposite sign to r²SCAN+rVV10.", "zero_point_term_to_add_eV": {"r²SCAN+rVV10": 0.07}}, {"quantity": "reverse barrier", "definition": "The energy of the saddle less that of the path's end.", "eV": {"r²SCAN+rVV10": 0.91, "CCSD(T) on a cluster": 1.06, "HSE06-D3(BJ)": 0.95, "rev-vdW-DF2": 0.85, "RPBE": 1.07, "ωB97M-V on a cluster": 1.05}, "agreement": "The slab's 3 methods with dispersion span 0.10 eV, or 11% of r²SCAN+rVV10's value.", "zero_point_term_to_add_eV": {"r²SCAN+rVV10": -0.13}}, {"quantity": "largest rise", "definition": "Each method's own largest rise from one state to a later one, between the reactants and the products, among the states that it calculated. In r²SCAN+rVV10 it's from the path's end to the products apart.", "eV": {"r²SCAN+rVV10": 1.28, "CCSD(T) on a cluster": 1.21, "HSE06-D3(BJ)": 1.13, "rev-vdW-DF2": 1.12, "RPBE": 0.65, "ωB97M-V on a cluster": 1.21}, "agreement": "The slab's 3 methods with dispersion span 0.16 eV, or 12% of r²SCAN+rVV10's value.", "zero_point_term_to_add_eV": {"r²SCAN+rVV10": -0.1}}, {"quantity": "adsorption energy", "definition": "The energy of the adsorbed complex less that of the reactants apart. It's negative where the gas binds, before it reacts. Only places near the reacting sites were searched.", "eV": {"r²SCAN+rVV10": -0.83, "CCSD(T) on a cluster": -0.75, "HSE06-D3(BJ)": -0.79, "rev-vdW-DF2": -0.79, "RPBE": -0.44, "ωB97M-V on a cluster": -0.78}, "agreement": "The slab's 3 methods with dispersion agree on the sign, and span 0.04 eV, or 5% of r²SCAN+rVV10's value. RPBE, without dispersion, has the same sign as r²SCAN+rVV10.", "zero_point_term_to_add_eV": {"r²SCAN+rVV10": 0.14}}, {"quantity": "reaction energy", "definition": "The energy of the products apart less that of the reactants apart. It's negative where the step releases energy. The surface after was relaxed from this path's end, and may not be in its lowest form.", "eV": {"r²SCAN+rVV10": -0.19, "CCSD(T) on a cluster": -0.14, "HSE06-D3(BJ)": -0.17, "rev-vdW-DF2": -0.15, "RPBE": -0.61, "ωB97M-V on a cluster": -0.19}, "agreement": "The slab's 3 methods with dispersion agree on the sign, and span 0.04 eV, or 21% of r²SCAN+rVV10's value. RPBE, without dispersion, has the same sign as r²SCAN+rVV10.", "zero_point_term_to_add_eV": {"r²SCAN+rVV10": 0.09}}, {"quantity": "reaction energy before anything leaves", "definition": "The energy of the path's end less that of the reactants apart.", "eV": {"r²SCAN+rVV10": -1.47, "CCSD(T) on a cluster": -1.35, "HSE06-D3(BJ)": -1.3, "rev-vdW-DF2": -1.27, "RPBE": -0.86, "ωB97M-V on a cluster": -1.39}, "agreement": "The slab's 3 methods with dispersion agree on the sign, and span 0.20 eV, or 14% of r²SCAN+rVV10's value. RPBE, without dispersion, has the same sign as r²SCAN+rVV10.", "zero_point_term_to_add_eV": {"r²SCAN+rVV10": 0.19}}, {"quantity": "desorption energy of what leaves", "definition": "The energy of the products apart less that of the path's end. It includes the surface's relaxation afterwards, and no barrier to it was searched for.", "eV": {"r²SCAN+rVV10": 1.28, "CCSD(T) on a cluster": 1.21, "HSE06-D3(BJ)": 1.13, "rev-vdW-DF2": 1.12, "RPBE": 0.25, "ωB97M-V on a cluster": 1.21}, "agreement": "The slab's 3 methods with dispersion agree on the sign, and span 0.16 eV, or 12% of r²SCAN+rVV10's value. RPBE, without dispersion, has the same sign as r²SCAN+rVV10.", "zero_point_term_to_add_eV": {"r²SCAN+rVV10": -0.1}}], "rate_constants": {"about": "log₁₀ of rates in s⁻¹ over one saddle at one site, by harmonic transition-state theory. Each takes its method's energies, and r²SCAN+rVV10's quantum vibrations of the atoms that the zero-point terms cover, with those under 50 cm⁻¹ raised to that. The spread is that of the methods with dispersion. It isn't the whole error, since tunnelling, other paths, anharmonic motion and the other atoms' entropy are left out. None is given where a barrier is too low for the theory, or from a molecule that the method binds by under 3kT. They haven't been checked against measurements, and aren't rates of growth or etching.", "tables": [{"of": "From the gas over the saddle. It's for a free site and an ideal gas at 1 Torr, and holds while adsorbed molecules mostly desorb again. None is given where they would mostly fill the site. The products lie above this saddle, so the whole step can be far slower.", "rates": [{"celsius": 100, "log10_per_second": {"r²SCAN+rVV10": null, "CCSD(T) on a cluster": 4.1, "HSE06-D3(BJ)": 4.9, "rev-vdW-DF2": null, "RPBE": -2.7, "ωB97M-V on a cluster": 4.7}}, {"celsius": 200, "log10_per_second": {"r²SCAN+rVV10": null, "CCSD(T) on a cluster": 3.3, "HSE06-D3(BJ)": 3.9, "rev-vdW-DF2": 4.6, "RPBE": -2.1, "ωB97M-V on a cluster": 3.7}}, {"celsius": 300, "log10_per_second": {"r²SCAN+rVV10": null, "CCSD(T) on a cluster": 2.7, "HSE06-D3(BJ)": 3.2, "rev-vdW-DF2": 3.8, "RPBE": -1.7, "ωB97M-V on a cluster": 3.1}}, {"celsius": 400, "log10_per_second": {"r²SCAN+rVV10": 4.4, "CCSD(T) on a cluster": 2.4, "HSE06-D3(BJ)": 2.8, "rev-vdW-DF2": 3.3, "RPBE": -1.4, "ωB97M-V on a cluster": 2.7}, "spread_in_decades": 2.0}]}, {"of": "From the adsorbed complex over the saddle. The molecule can desorb instead, so this doesn't rank gases by how readily they react. The products lie above this saddle, so the whole step can be far slower.", "rates": [{"celsius": 100, "log10_per_second": {"r²SCAN+rVV10": 9.4, "CCSD(T) on a cluster": 6.8, "HSE06-D3(BJ)": 7.0, "rev-vdW-DF2": 8.0, "RPBE": 4.1, "ωB97M-V on a cluster": 7.0}, "spread_in_decades": 2.6}, {"celsius": 200, "log10_per_second": {"r²SCAN+rVV10": 9.9, "CCSD(T) on a cluster": 7.9, "HSE06-D3(BJ)": 8.1, "rev-vdW-DF2": 8.8, "RPBE": 5.7, "ωB97M-V on a cluster": 8.0}, "spread_in_decades": 2.0}, {"celsius": 300, "log10_per_second": {"r²SCAN+rVV10": 10.2, "CCSD(T) on a cluster": 8.6, "HSE06-D3(BJ)": 8.7, "rev-vdW-DF2": 9.3, "RPBE": 6.8, "ωB97M-V on a cluster": 8.7}, "spread_in_decades": 1.6}, {"celsius": 400, "log10_per_second": {"r²SCAN+rVV10": 10.5, "CCSD(T) on a cluster": 9.1, "HSE06-D3(BJ)": 9.2, "rev-vdW-DF2": 9.7, "RPBE": 7.6, "ωB97M-V on a cluster": 9.2}, "spread_in_decades": 1.4}]}, {"of": "Backwards from the path's end over the saddle. The molecule can desorb instead, so this doesn't rank gases by how readily they react.", "rates": [{"celsius": 100, "log10_per_second": {"r²SCAN+rVV10": 1.6, "CCSD(T) on a cluster": -0.5, "HSE06-D3(BJ)": 1.0, "rev-vdW-DF2": 2.3, "RPBE": -0.6, "ωB97M-V on a cluster": -0.4}, "spread_in_decades": 2.8}, {"celsius": 200, "log10_per_second": {"r²SCAN+rVV10": 3.8, "CCSD(T) on a cluster": 2.2, "HSE06-D3(BJ)": 3.3, "rev-vdW-DF2": 4.4, "RPBE": 2.1, "ωB97M-V on a cluster": 2.2}, "spread_in_decades": 2.2}, {"celsius": 300, "log10_per_second": {"r²SCAN+rVV10": 5.2, "CCSD(T) on a cluster": 3.9, "HSE06-D3(BJ)": 4.8, "rev-vdW-DF2": 5.7, "RPBE": null, "ωB97M-V on a cluster": 3.9}, "spread_in_decades": 1.8}, {"celsius": 400, "log10_per_second": {"r²SCAN+rVV10": 6.3, "CCSD(T) on a cluster": 5.1, "HSE06-D3(BJ)": 5.9, "rev-vdW-DF2": 6.7, "RPBE": null, "ωB97M-V on a cluster": 5.1}, "spread_in_decades": 1.6}]}]}, "notes": ["A separate search over sites and conformers found no product of this equation alone that lies more than 0.05 eV below this path's.", "HSE06-D3(BJ)'s exact exchange is on VASP's coarser grid (PRECFOCK = Fast). "], "states": {"about": "All of these are r²SCAN+rVV10's, unless a key names another method. An atom's number is its place in the cell, and a bonded neighbour is any atom within about 1.3 times the sum of the covalent radii, which at a saddle can be a mere contact. Energies count from the surface before the step, with any arriving gas far away. An imaginary wavenumber is from DFT's curvature along a direction that the optimiser's model gave, so its size is roughly a lower limit. Stiff vibrations are the harmonic ones above 1300 cm⁻¹, of the atoms around the reacting bonds alone. A slab's gap and edges are those of the whole thin slab at its k-points, surface states and underside included, so they aren't the material's own. Where a molecule has no bound empty level, its LUMO is a state of its box. The dipole is the whole cell's, and is positive where its positive end is on top. Bader's charges are from VASP's smooth valence density, in basins that critic2 found, and in tests lay up to 0.23 e from those of our DFT code (about 6% of Si's, and 10% of H's). ", "in_order": [{"state": "the surface before the step", "is": "a minimum", "lengths_Å": {"H109–N123": 3.61, "O105–H109": 0.99, "Sn112–N123": 2.01}, "bonded_neighbours_Å": {"O105": "H109 0.99, Si82 1.62", "H109": "O105 0.99", "Sn112": "O98 1.95, O131 1.98, N123 2.01, N114 2.04", "N123": "C124 1.46, C122 1.46, Sn112 2.01"}, "bader_charges_e": {"O105": -1.49, "H109": 0.67, "Sn112": 2.24, "N123": -1.25}, "gap_eV": {"r²SCAN+rVV10": 3.56, "HSE06-D3(BJ)": 4.64}, "band_edges_from_the_vacuum_eV": {"r²SCAN+rVV10": {"highest_filled": -5.57, "lowest_empty": -2.01}, "HSE06-D3(BJ)": {"highest_filled": -6.27, "lowest_empty": -1.64}}, "dipole_e_Å": 0.44}, {"state": "the arriving gas", "is": "a molecule of H₂O", "lengths_Å": {"O133–H134": 0.96}, "stiff_vibrations_per_cm": [1629, 3778, 3882], "bonded_neighbours_Å": {"O133": "H134 0.96, H135 0.96", "H134": "O133 0.96"}, "bader_charges_e": {"O133": -1.25, "H134": 0.62}, "homo_lumo_gap_eV": {"r²SCAN+rVV10": 7.19, "HSE06-D3(BJ)": 7.95}}, {"state": "the adsorbed complex", "is": "a minimum off the path, the lowest that was found with the gas whole, which may lie at another site", "energy_eV": -0.83, "lengths_Å": {"O133–H134": 0.99, "O133–H108": 1.56, "H134–N114": 1.82}, "bonded_neighbours_Å": {"H108": "O104 1.01", "N114": "C113 1.46, C115 1.46, Sn112 2.05", "O133": "H135 0.97, H134 0.99", "H134": "O133 0.99"}, "bader_charges_e": {"H108": 0.71, "N114": -1.24, "O133": -1.37, "H134": 0.66, "sum over the atoms from the gas": -0.01}, "gap_eV": {"r²SCAN+rVV10": 3.66, "HSE06-D3(BJ)": 4.71}, "dipole_e_Å": 0.61}, {"state": "the path's start", "is": "a minimum", "energy_eV": -0.61, "lengths_Å": {"Sn112–O133": 2.25, "H134–O105": 1.78, "H109–N123": 1.82, "O133–H134": 0.99, "O105–H109": 1.0, "Sn112–N123": 2.1}}, {"state": "the saddle", "is": "a saddle", "energy_eV": -0.56, "lengths_Å": {"Sn112–O133": 2.21, "H134–O105": 1.7, "H109–N123": 1.41, "O133–H134": 1.0, "O105–H109": 1.13, "Sn112–N123": 2.13}, "angles_deg": {"H134–O133–Sn112": 107, "N123–Sn112–O133": 77, "O133–H134–O105": 156, "H109–O105–H134": 80, "O105–H109–N123": 163, "Sn112–N123–H109": 103}, "imaginary_wavenumber_per_cm": 403, "bonded_neighbours_Å": {"O105": "H109 1.13, Si82 1.60", "H109": "O105 1.13", "Sn112": "O98 1.96, O131 2.02, O133 2.21, N114 2.06, N123 2.13", "N123": "C122 1.47, C124 1.47, Sn112 2.13", "O133": "H135 0.99, H134 1.00, Sn112 2.21", "H134": "O133 1.00"}, "bader_charges_e": {"O105": -1.51, "H109": 0.62, "Sn112": 2.34, "N123": -1.21, "O133": -1.31, "H134": 0.68}, "gap_eV": {"r²SCAN+rVV10": 3.16, "HSE06-D3(BJ)": 4.17}, "dipole_e_Å": 0.55}, {"state": "the path's end", "is": "a minimum", "energy_eV": -1.47, "lengths_Å": {"Sn112–O133": 1.99, "H134–O105": 0.99, "H109–N123": 1.02, "O133–H134": 1.77, "O105–H109": 2.1, "Sn112–N123": 2.29}, "bonded_neighbours_Å": {"O105": "H134 0.99, Si82 1.62", "H109": "N123 1.02", "Sn112": "O98 1.97, O133 1.99, O131 2.04, N114 2.05, N123 2.29", "N123": "H109 1.02, C124 1.47, C122 1.47, Sn112 2.29", "O133": "H135 0.97, Sn112 1.99", "H134": "O105 0.99"}, "bader_charges_e": {"O105": -1.51, "H109": 0.49, "Sn112": 2.37, "N123": -1.2, "O133": -1.3, "H134": 0.69}, "gap_eV": {"r²SCAN+rVV10": 3.84, "HSE06-D3(BJ)": 4.84}, "dipole_e_Å": 0.51}, {"state": "the surface after the step", "is": "a minimum", "lengths_Å": {"Sn112–O133": 1.97, "H134–O105": 0.98, "O133–H134": 1.86}, "stiff_vibrations_per_cm": [3428, 3615, 3656], "bonded_neighbours_Å": {"O105": "H134 0.98, Si82 1.62", "Sn112": "O98 1.94, O133 1.97, O131 1.99, N114 2.00", "O133": "H135 0.97, Sn112 1.97", "H134": "O105 0.98"}, "bader_charges_e": {"O105": -1.48, "Sn112": 2.33, "O133": -1.26, "H134": 0.67}, "gap_eV": {"r²SCAN+rVV10": 3.47, "HSE06-D3(BJ)": 4.51}, "band_edges_from_the_vacuum_eV": {"r²SCAN+rVV10": {"highest_filled": -5.9, "lowest_empty": -2.44}, "HSE06-D3(BJ)": {"highest_filled": -6.6, "lowest_empty": -2.09}}, "dipole_e_Å": 0.3}, {"state": "the leaving gas", "is": "a molecule of C₂H₇N", "lengths_Å": {"H109–N123": 1.01}, "bonded_neighbours_Å": {"H109": "N123 1.01", "N123": "H109 1.01, C122 1.45, C124 1.45"}, "bader_charges_e": {"H109": 0.4, "N123": -1.14}, "homo_lumo_gap_eV": {"r²SCAN+rVV10": 5.13, "HSE06-D3(BJ)": 5.61}}]}, "structures": {"about": "Positions in Å of the reacting groups and the atoms that hold them, with the vacuum along +z. The slab is periodic in its plane, so two bonded atoms may be printed a cell apart. The minima and saddles are r²SCAN+rVV10's.", "the path's start": "Si82 3.45 2.61 12.84; O98 3.21 -1.32 13.65; O105 3.43 2.05 14.36; H109 2.80 1.39 14.79; Sn112 3.59 -1.45 15.58; N114 2.53 -3.03 16.35; C122 0.96 -0.21 16.06; N123 2.37 0.18 16.08; C124 2.67 0.81 17.38; H125 0.69 -0.58 15.06; H126 0.34 0.67 16.31; H127 0.71 -0.99 16.79; H128 2.41 0.16 18.23; H129 2.08 1.73 17.47; H130 3.73 1.07 17.44; O131 5.41 -2.34 15.64; O133 5.06 0.26 15.59; H134 4.68 1.01 15.07; H135 5.92 0.00 15.18", "the saddle": "Si82 3.46 2.59 12.89; O98 3.20 -1.32 13.66; O105 3.43 1.98 14.37; H109 2.83 1.26 15.01; Sn112 3.64 -1.36 15.57; N114 2.50 -2.81 16.47; C122 1.02 0.00 15.95; N123 2.44 0.35 16.01; C124 2.74 0.99 17.30; H125 0.77 -0.36 14.95; H126 0.43 0.90 16.16; H127 0.76 -0.76 16.69; H128 2.48 0.35 18.15; H129 2.16 1.92 17.39; H130 3.80 1.25 17.36; O131 5.41 -2.32 15.64; O133 5.10 0.30 15.53; H134 4.69 1.05 15.00; H135 5.96 0.03 15.12", "the path's end": "Si82 3.50 2.68 12.84; O98 2.97 -1.60 13.78; O105 3.27 2.07 14.32; H109 1.98 0.62 15.13; Sn112 3.74 -1.43 15.58; N114 2.97 -2.61 17.08; C122 0.67 -0.81 15.80; N123 1.93 -0.06 15.89; C124 2.03 0.67 17.17; H125 0.57 -1.25 14.81; H126 -0.19 -0.15 16.00; H127 0.68 -1.60 16.55; H128 2.03 -0.06 17.99; H129 1.17 1.34 17.30; H130 2.95 1.25 17.19; O131 5.44 -2.52 15.24; O133 4.76 0.27 15.71; H134 3.97 1.53 14.76; H135 5.68 0.12 15.42"}, "run_times": ["search for the lowest product with the learned potential PET-MAD and D3(BJ), 3 runs (135 to 149 atoms): 636 to 1,424 s each on 16 vCPUs (AMD EPYC).", "first guesses at the step's saddles with the learned potential PET-MAD and D3(BJ), 3 runs (135 to 149 atoms): 434 to 914 s each on 16 vCPUs (AMD EPYC, Intel Xeon).", "relaxations with a learned potential, and not DFT, 4 runs (125 to 139 atoms): 24 to 63 s each on one shared H100.", "checks of the proposed structures with the learned potential PET-MAD and D3(BJ), 4 runs (135 to 149 atoms): 86 to 185 s each on 8 vCPUs (AMD EPYC, Intel Xeon).", "search for the step's paths with the learned potential PET-MAD and D3(BJ) (135 atoms): 6,692 s on 16 vCPUs (AMD EPYC).", "searches for saddles and their ends with a learned potential, and not DFT, 3 runs (135 atoms): 12 to 112 s each on one shared H100.", "single points of a molecule or a capped cluster in HSE06-D3(BJ), ωB97M-V, r²SCAN+rVV10, in a triple-zeta basis, in PySCF, 4 runs (3 to 23 atoms): 15 to 216 s each on 8 vCPUs (AMD EPYC).", "CCSD(T) of a molecule or a capped cluster in a triple-zeta basis, with MP2 in a quadruple-zeta one, in PySCF, 2 runs (16 to 23 atoms): 409 to 2,306 s each on 16 vCPUs (AMD EPYC).", "CCSD(T) of a molecule or a capped cluster in a triple-zeta basis, with MP2 in a quadruple-zeta one, in PySCF, 2 runs (3 to 10 atoms): 9 to 22 s each on 8 vCPUs (AMD EPYC).", "single points of a molecule or a capped cluster in HSE06-D3(BJ), ωB97M-V, r²SCAN+rVV10, in a triple-zeta basis, in PySCF, 3 runs (26 atoms): 184 to 193 s each on 16 vCPUs (AMD EPYC).", "CCSD(T) of a molecule or a capped cluster in a triple-zeta basis, with MP2 in a quadruple-zeta one, in PySCF, in which at least one calculation stopped for want of memory, 3 runs (26 atoms): 73 to 82 s each on 16 vCPUs (AMD EPYC).", "CCSD(T) of a molecule or a capped cluster in a triple-zeta basis, with MP2 in a quadruple-zeta one, in PySCF, 3 runs (26 atoms): 1,395 to 1,721 s each on 32 vCPUs (AMD EPYC, Intel Xeon)."]}